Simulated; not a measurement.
{"formula": "K4CaU3O12", "space_group": "Im-3m", "property": "quasiparticle band gap", "method": {"name": "G₀W₀ from r²SCAN with the DFT code's correction for the incomplete basis, without phonons or spin–orbit coupling, but for the values that name the coupling", "program": "The DFT code, with the basis correction from", "known_error": "In our tests on 2 compounds of Ce, G₀W₀ from r²SCAN with the basis correction and the self-energy's diagonal alone was 0.5 eV (382%) wider than the one measured band gap, of 0.13 eV. It lay 0.07 eV below one measured optical gap (2%), which an exciton can lower. Spin–orbit coupling was included in those tests. No compound of uranium was in those tests."}, "notes": ["Whether the gap is direct is left open, since the calculated cell is nearly 4 copies of a smaller one, whose bands it folds together.", "For the gap with spin–orbit coupling, each band edge is moved as the coupling moves it in r²SCAN.", "Excitons absorb light below this gap: by some tens of meV in a covalent semiconductor, by up to several tenths of an eV in an oxide, and by 1 to 4 eV where molecular ions or separate groups, such as NO₂⁻ or VO₄³⁻, hold them."], "structure": {"cell": {"a": 8.602}, "sites": [["K", "8c", 0.25, 0.25, 0.25], ["Ca", "2a", 0, 0, 0], ["U", "6b", 0, 0.5, 0.5], ["O", "12d", 0.25, 0, 0.5], ["O", "12e", 0.2734, 0, 0]], "relaxed_in": "r²SCAN", "starting_structure": "a measured one from the Crystallography Open Database"}, "values": {"band_gap_eV": 3.99, "gap_type": null, "least_direct_gap_eV": null, "numerical_error_eV": 0.25, "quasiparticle_weight_at_valence_top": 0.74, "quasiparticle_weight_at_conduction_bottom": 0.69, "gap_between_the_same_states_in_r²SCAN_eV": 2.4, "gap_between_the_same_states_with_bare_exchange_eV": null, "band_gap_with_spin_orbit_eV": 3.39}, "ground_state": {"method": "r²SCAN", "program": "dft", "energy_above_hull_meV_per_atom": 0, "band_gap_eV": 2.4, "band_gap_with_spin_orbit_eV": 1.8, "magnetic_order": "none"}, "notes_on_the_results": {"notes": ["On 27 k-points, with the screening and the empty bands cut off at 100 eV, G₀W₀'s gap is an unconverged 4.26 eV between the final edge states. Extrapolating the mesh, from 8 and 27 points, changes that by −0.01 eV. The DFT code's own correction for the incomplete basis, taken from two further runs on that finer mesh, one without it and one with it and with the program's own choice of bands and screening cutoff, changes it by −0.26 eV. An edge lies between the mesh's points, where the correction is interpolated. The numerical error is about ±0.25 eV, mostly from the basis. The basis's share of that error isn't measured for this crystal, but is taken as 40% of the correction, and at least 0.25 eV.", "An edge lies at a k-point that only the coarser mesh has, so the gap with bare exchange isn't given.", "The compact f levels of uranium converge very slowly with the basis in GW, so where they form a band edge, the gap rests on the DFT code's correction for that basis, and may be off by a few tenths of an eV. Its accuracy isn't established for uranium, where the error may be larger.", "An empty f level of uranium may form the conduction bottom.", "As is usual, this G₀W₀ takes only the self-energy's diagonal, and linearises the quasiparticle equation. The weights Z are from the runs without the basis correction.", "The DFT code gives the quasiparticle levels and their correction for the basis, and our own scripts extrapolate them in k-points and interpolate them onto a denser mesh of k-points."]}, "run_times": {"this_property": ["G₀W₀@r²SCAN quasiparticle energies with their ground state (20 atoms, 2×2×2 k-mesh, 803 bands, 100 eV screening cutoff): 21 s on 4 vCPUs (Intel Xeon).", "G₀W₀@r²SCAN quasiparticle energies with their ground state (20 atoms, 3×3×3 k-mesh, 803 bands, 100 eV screening cutoff): 22 s on 16 vCPUs (Intel Xeon).", "r²SCAN single point with band energies (20 atoms, 3×3×3 k-mesh, bands at 3 k-points): 8 s on 4 vCPUs (Intel Xeon).", "G₀W₀@r²SCAN quasiparticle energies without the basis correction, with their ground state (20 atoms, 3×3×3 k-mesh, 803 bands, 100 eV screening cutoff): 33 s on 4 vCPUs (AMD EPYC).", "G₀W₀@r²SCAN quasiparticle energies with the basis correction, with their ground state (20 atoms, 3×3×3 k-mesh, 542 bands, 100 eV screening cutoff): 37 s on 4 vCPUs (AMD EPYC).", "r²SCAN+SOC single point with band energies (20 atoms, 3×3×3 k-mesh, with a search for the band edges over many further k-points): 10 s on 16 vCPUs (Intel Xeon).", "Together these used 15 vCPU-minutes."]}}